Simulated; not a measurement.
{"formula": "Ca2P2O7·2H2O", "space_group": "P-1", "property": "phonon spectrum", "method": {"name": "harmonic phonons by finite displacements in r²SCAN", "program": "The DFT code for the forces and phonopy 4.13 for the interpolation, with our own scripts for the force constants and sums", "known_error": "In our tests of r²SCAN on insulators without moments, the highest optical frequency at Γ, without any longitudinal shift, was typically 1.3% from the measured one (91 crystals) and the entropy at 298 K 1.2% (62), with nine in ten within about 6 and 4%, but one soft polar mode was 30% too low."}, "notes": ["The force constants are from frozen waves at 8 distinct wavevectors, on a superlattice that is at least 13 Å across.", "The LO–TO splitting is from Born charges and ε∞ found by perturbation theory with r²SCAN.", "The sums over the modes are given whether or not the crystal survives to each temperature, and leave out anharmonicity and thermal expansion.", "An instability between the calculated wavevectors could be missed, as could a weak one to a uniform strain.", "The Debye temperature is that of a Debye spectrum with the same mean frequency, and can lie far from the usual one, which rests on the sound waves.", "The dispersion's lines are in the reciprocal axes of the conventional cell, and run from Γ up to the wave that doubles the primitive cell. A point with * is interpolated, which is least sure for the lowest branches, and can make a real mode imaginary. At ζ = 0 the longitudinal modes have their shift for that direction. Only the lowest and the highest modes are listed, and … stands for the rest.", "Wavevectors q are in the reciprocal axes of the conventional cell.", "The remaining notes are on the crystal's structure and ground state.", "The gap in r²SCAN is typically 20 to 30% too narrow, by our tests."], "structure": {"cell": {"a": 6.679, "b": 7.322, "c": 8.213, "alpha": 85.09, "beta": 77.26, "gamma": 72.56}, "sites": [["Ca", "2i", 0.1905, 0.2523, 0.0057], ["Ca", "2i", 0.2384, 0.6404, 0.2565], ["H", "2i", 0.1646, 0.2729, 0.5224], ["H", "2i", 0.1919, 0.0893, 0.6356], ["H", "2i", 0.1735, 0.0533, 0.3544], ["H", "2i", 0.3995, 0.9863, 0.2432], ["P", "2i", 0.2406, 0.5078, 0.6864], ["P", "2i", 0.3334, 0.7879, 0.8534], ["O", "2i", 0.0222, 0.5118, 0.7992], ["O", "2i", 0.101, 0.1673, 0.5615], ["O", "2i", 0.1588, 0.7605, -0.0008], ["O", "2i", 0.2483, 0.9996, 0.2444], ["O", "2i", 0.248, 0.4783, 0.5061], ["O", "2i", 0.2762, 0.7165, 0.6919], ["O", "2i", 0.3221, 0.9975, 0.8152], ["O", "2i", 0.4108, 0.3627, 0.7637], ["O", "2i", 0.4427, 0.3306, 0.1296]], "relaxed_in": "r²SCAN", "starting_structure": "a measured one from the Crystallography Open Database"}, "values": {"has_imaginary_modes": false, "highest_frequency_cm-1": 3495, "optical_frequencies_at_gamma_cm-1": [89, 106, 115, 127, 128, 129, 132, 142, 146, 151, 154, 157, 162, 169, 176, 177, 186, 192, 197, 204, 206, 207, 209, 218, 222, 222, 225, 242, 245, 253, 261, 261, 265, 271, 278, 279, 284, 293, 296, 341, 347, 366, 366, 379, 383, 433, 434, 492, 497, 503, 513, 527, 531, 553, 554, 564, 583, 594, 600, 602, 613, 633, 651, 734, 752, 754, 764, 795, 801, 850, 868, 892, 894, 964, 967, 984, 989, 1028, 1047, 1079, 1080, 1109, 1120, 1122, 1125, 1179, 1183, 1665, 1668, 1689, 1691, 3292, 3294, 3406, 3409, 3425, 3441, 3482, 3495], "frequencies_at_zone_boundary_cm-1": {"q = (0, 0, 1/2)": [47, 56, 72, 95, 99, 107, 114, 123, 129, 135, 140, 144, 144, 151, 160, 163, 172, 179, 183, 188, 193, 194, 200, 205, 207, 210, 220, 224, 228, 230, 240, 240, 246, 253, 260, 262, 269, 277, 288, 296, 312, 320, 342, 345, 364, 369, 380, 386, 433, 434, 494, 496, 508, 508, 531, 543, 552, 560, 572, 575, 596, 604, 607, 608, 630, 653, 740, 751, 754, 765, 793, 805, 856, 869, 900, 901, 968, 972, 981, 989, 1044, 1045, 1076, 1083, 1108, 1119, 1121, 1134, 1183, 1222, 1666, 1668, 1688, 1694, 3292, 3294, 3408, 3408, 3428, 3463, 3481, 3495], "q = (0, 1/2, 1/2)": [61, 74, 77, 97, 104, 107, 116, 125, 133, 140, 140, 144, 152, 154, 162, 162, 174, 180, 188, 192, 193, 194, 197, 200, 210, 211, 216, 218, 229, 231, 234, 243, 247, 250, 257, 260, 277, 278, 284, 294, 296, 318, 346, 346, 368, 374, 378, 390, 427, 430, 495, 498, 501, 513, 534, 542, 551, 566, 572, 572, 591, 599, 610, 614, 633, 644, 740, 751, 762, 771, 799, 816, 846, 864, 893, 926, 966, 970, 983, 989, 1038, 1043, 1080, 1089, 1105, 1115, 1127, 1132, 1178, 1217, 1665, 1669, 1688, 1693, 3294, 3301, 3407, 3408, 3429, 3449, 3486, 3493], "q = (0, 1/2, 0)": [62, 66, 77, 102, 110, 115, 121, 127, 132, 133, 138, 142, 156, 157, 158, 161, 164, 171, 171, 176, 189, 194, 195, 197, 217, 219, 227, 227, 230, 235, 237, 245, 247, 264, 266, 269, 276, 279, 282, 287, 291, 299, 342, 347, 366, 373, 379, 387, 425, 433, 495, 498, 504, 509, 531, 535, 553, 567, 577, 578, 592, 603, 609, 615, 637, 645, 738, 754, 760, 770, 798, 812, 852, 863, 910, 920, 964, 965, 985, 988, 1031, 1045, 1081, 1083, 1115, 1116, 1129, 1157, 1184, 1185, 1665, 1668, 1689, 1691, 3296, 3306, 3407, 3408, 3426, 3440, 3491, 3494], "q = (1/2, 0, 0)": [66, 79, 81, 93, 105, 117, 121, 127, 129, 136, 141, 145, 151, 152, 157, 169, 172, 175, 191, 192, 201, 202, 204, 205, 207, 211, 213, 225, 229, 234, 240, 240, 246, 251, 263, 264, 276, 277, 282, 286, 295, 296, 349, 352, 369, 370, 381, 383, 425, 436, 490, 495, 504, 507, 526, 531, 554, 556, 581, 583, 591, 598, 611, 616, 635, 658, 742, 752, 756, 760, 797, 799, 857, 861, 892, 902, 965, 970, 985, 991, 1035, 1040, 1080, 1091, 1101, 1122, 1142, 1165, 1172, 1195, 1668, 1671, 1683, 1692, 3291, 3296, 3408, 3414, 3429, 3450, 3487, 3493], "q = (1/2, 1/2, 1/2)": [79, 97, 104, 105, 112, 115, 122, 125, 126, 130, 133, 141, 146, 160, 163, 171, 176, 179, 181, 187, 193, 197, 203, 209, 210, 213, 222, 222, 223, 226, 237, 239, 246, 251, 252, 258, 265, 272, 281, 284, 303, 312, 349, 351, 368, 378, 389, 392, 425, 426, 490, 499, 501, 506, 532, 534, 554, 557, 574, 578, 592, 598, 611, 623, 636, 646, 752, 754, 765, 766, 798, 807, 851, 854, 902, 923, 966, 967, 988, 990, 1027, 1043, 1076, 1081, 1110, 1111, 1137, 1138, 1192, 1203, 1670, 1672, 1685, 1692, 3289, 3306, 3409, 3409, 3437, 3448, 3485, 3489], "q = (1/2, 1/2, 0)": [80, 90, 93, 103, 114, 122, 127, 128, 131, 141, 143, 146, 151, 155, 160, 163, 167, 175, 175, 180, 191, 200, 204, 204, 207, 211, 215, 219, 220, 235, 238, 245, 252, 254, 263, 266, 269, 277, 282, 286, 290, 296, 347, 352, 372, 372, 384, 394, 425, 426, 490, 498, 503, 504, 533, 534, 545, 566, 573, 575, 594, 607, 612, 623, 635, 648, 752, 752, 763, 764, 801, 809, 851, 855, 904, 915, 966, 967, 987, 990, 1033, 1039, 1077, 1080, 1110, 1113, 1151, 1167, 1168, 1191, 1670, 1671, 1683, 1692, 3289, 3307, 3408, 3411, 3428, 3452, 3485, 3492], "q = (1/2, 0, 1/2)": [84, 88, 98, 99, 100, 103, 120, 122, 125, 132, 145, 147, 150, 161, 161, 167, 172, 179, 186, 188, 191, 197, 201, 205, 209, 211, 219, 225, 226, 229, 235, 244, 244, 252, 256, 269, 273, 276, 280, 284, 302, 306, 348, 355, 366, 370, 384, 389, 428, 432, 491, 495, 504, 508, 528, 530, 547, 561, 576, 583, 588, 601, 614, 614, 636, 658, 742, 752, 754, 760, 794, 800, 859, 862, 893, 908, 965, 969, 988, 989, 1028, 1044, 1081, 1083, 1106, 1118, 1128, 1143, 1193, 1207, 1668, 1671, 1685, 1691, 3292, 3296, 3410, 3410, 3438, 3448, 3488, 3488]}, "dispersion_cm-1": {"(ζ, 0, 0)": {"ζ = 0": [0, 0, 0, 89, 106, 115, 127, 129, 129, 135, 142, 146, 151, 154, 157, 162, 169, "…", 3416, 3425, 3450, 3488, 3495], "ζ = 1/4*": [38, 46, 81, 95, 110, 111, 120, 125, 130, 130, 144, 146, 151, 154, 157, "…", 3415, 3427, 3450, 3488, 3493], "ζ = 1/2": [66, 79, 81, 93, 105, 117, 121, 127, 129, 136, 141, 145, 151, 152, 157, "…", 3414, 3429, 3450, 3487, 3493]}, "(0, ζ, 0)": {"ζ = 0": [0, 0, 0, 89, 106, 115, 127, 129, 129, 133, 142, 148, 151, 154, 157, 169, 170, "…", 3409, 3425, 3442, 3491, 3495], "ζ = 1/4*": [39, 41, 66, 87, 111, 115, 124, 129, 132, 134, 139, 146, 152, 154, 157, "…", 3409, 3426, 3441, 3491, 3494], "ζ = 1/2": [62, 67, 77, 102, 110, 115, 121, 127, 132, 133, 138, 142, 156, 157, 158, "…", 3408, 3426, 3440, 3491, 3494]}, "(0, 0, ζ)": {"ζ = 0": [0, 0, 0, 89, 106, 115, 127, 129, 130, 133, 142, 147, 154, 154, 157, 165, 169, "…", 3410, 3425, 3462, 3483, 3495], "ζ = 1/4*": [31, 33, 55, 85, 107, 111, 119, 128, 132, 135, 140, 144, 147, 153, 160, "…", 3409, 3427, 3462, 3482, 3495], "ζ = 1/2": [47, 56, 72, 95, 99, 107, 114, 123, 129, 135, 140, 144, 144, 151, 160, "…", 3408, 3428, 3463, 3481, 3495]}}, "density_of_states": {"bin_width_cm-1": 200, "percent_of_modes": [22, 25, 13, 10, 9, 9, 1, 0, 4, 0, 0, 0, 0, 0, 0, 0, 2, 6]}, "mean_frequency_cm-1": 758, "mean_frequency_by_element_cm-1": {"Ca": 213, "H": 1710, "P": 641, "O": 482}, "debye_temperature_of_the_mean_frequency_K": 1454, "widest_gap_cm-1": 1595, "branch_groups": [{"branches": 42, "range_cm-1": [0, 323], "kinetic_energy_percent": {"O": 62, "Ca": 27}}, {"branches": 6, "range_cm-1": [341, 396], "kinetic_energy_percent": {"O": 85}}, {"branches": 2, "range_cm-1": [423, 436], "kinetic_energy_percent": {"O": 94}}, {"branches": 4, "range_cm-1": [489, 514], "kinetic_energy_percent": {"O": 78, "P": 18}}, {"branches": 11, "range_cm-1": [525, 637], "kinetic_energy_percent": {"O": 55, "H": 27, "P": 17}}, {"branches": 1, "range_cm-1": [644, 659], "kinetic_energy_percent": {"H": 83, "O": 13}}, {"branches": 4, "range_cm-1": [734, 771], "kinetic_energy_percent": {"H": 51, "O": 30, "P": 18}}, {"branches": 2, "range_cm-1": [793, 827], "kinetic_energy_percent": {"H": 87, "O": 10}}, {"branches": 2, "range_cm-1": [846, 869], "kinetic_energy_percent": {"H": 83, "O": 14}}, {"branches": 2, "range_cm-1": [890, 955], "kinetic_energy_percent": {"O": 68, "P": 20, "H": 11}}, {"branches": 2, "range_cm-1": [964, 973], "kinetic_energy_percent": {"H": 77, "O": 19}}, {"branches": 2, "range_cm-1": [981, 991], "kinetic_energy_percent": {"O": 85, "H": 13}}, {"branches": 2, "range_cm-1": [1027, 1047], "kinetic_energy_percent": {"O": 74, "P": 25}}, {"branches": 8, "range_cm-1": [1075, 1226], "kinetic_energy_percent": {"O": 57, "P": 42}}, {"branches": 2, "range_cm-1": [1664, 1672], "kinetic_energy_percent": {"H": 93}}, {"branches": 2, "range_cm-1": [1683, 1694], "kinetic_energy_percent": {"H": 94}}, {"branches": 2, "range_cm-1": [3289, 3312], "kinetic_energy_percent": {"H": 94}}, {"branches": 4, "range_cm-1": [3406, 3466], "kinetic_energy_percent": {"H": 94}}, {"branches": 2, "range_cm-1": [3481, 3495], "kinetic_energy_percent": {"H": 94}}], "zero_point_energy_meV_per_atom": 140.9, "vibrational_free_energy_meV_per_atom": {"50 K": 141, "100 K": 140, "200 K": 133, "298 K": 121, "600 K": 55, "1000 K": -79}, "vibrational_entropy_J_per_K_mol_atoms": {"50 K": 0.8, "100 K": 3.5, "200 K": 9.5, "298 K": 14.6, "600 K": 26.6, "1000 K": 37.2}, "isochoric_heat_capacity_J_per_K_mol_atoms": {"50 K": 2.0, "100 K": 6.1, "200 K": 11.3, "298 K": 14.5, "600 K": 19.4, "1000 K": 21.8}, "isochoric_specific_heat_at_298_K_J_per_g_K": 0.85, "mean_on_site_force_constant_N_per_m": {"Ca": 129, "H": 260, "P": 1033, "O": 395}, "rms_displacement_along_one_axis_at_298_K_Å": {"Ca": 0.092, "H": 0.168, "P": 0.08, "O": 0.108}, "rms_displacement_along_one_axis_at_0_K_Å": {"Ca": 0.049, "H": 0.136, "P": 0.042, "O": 0.063}, "rms_displacement_by_axis_at_298_K_Å": {"Ca": {"a": 0.085, "b": 0.097, "c": 0.092}, "H": {"a": 0.166, "b": 0.168, "c": 0.171}, "P": {"a": 0.076, "b": 0.079, "c": 0.08}, "O": {"a": 0.104, "b": 0.104, "c": 0.109}}}, "ground_state": {"method": "r²SCAN", "program": "dft", "energy_above_hull_meV_per_atom": 6, "magnetic_order": "none"}, "notes_on_the_results": {"notes": ["The optical frequencies at Γ are without the shift of the longitudinal modes, which takes none above the highest.", "The zone's boundary is listed only where a wave doubles the cell. The softest mode there has 47% of its kinetic energy on O, 31% on Ca and 22% on P, and moves the atoms mostly along a."]}, "run_times": {"this_property": ["r²SCAN single point, 460 runs: from 5 s (34 atoms, 32 k-points) to 64 s (68 atoms, 16 k-points) on 16 vCPUs, summing to 2.2 h.", "r²SCAN DFPT permittivity and Born charges with their ground state (34 atoms, 32 k-points, further k-points of its own for the field's response): 22 s on 16 vCPUs (Intel Xeon).", "phonopy, phonon spectrum and thermal properties from given force constants (34 atoms): 21 s on 4 vCPUs (AMD EPYC).", "phonopy, phonon density of states from given force constants (34 atoms): 7 s on 4 vCPUs (AMD EPYC).", "phonopy, phonon dispersion from given force constants (34 atoms): 2 s on 4 vCPUs (AMD EPYC).", "Together these used 35 vCPU-hours."]}}